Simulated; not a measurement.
{"material": "amorphous SiO₂/largely crystalline HfO₂ with an oxide layer of V, at 10.9×10¹⁴ cations/cm²", "family": "thinner and thicker dipole layers between amorphous silica and largely crystalline hafnia", "design": {"dopant": "V", "codopant": null, "share": 50, "cations": 12}, "added_cations_1e14_per_cm2": {"V": 10.88}, "method": "Learned potentials made this structure. NEP89 quenched the two films, and PET-MAD relaxed them, and then, with every mass set to 25 u, melted the middle of the stack at 5000 K, held it at 3200 K for 4.5 ps, cooled it to 1400 K in 9 ps and then to 100 K, and relaxed it. r²SCAN at 500 eV (PAW, Γ point, dipole correction) then relaxed it for up to 12 steps, towards 0.12 eV/Å. Atoms tagged 0 stayed where the potentials put them, and those tagged 2 moved as one body. The undoped stacks' and crystalline oxides' values were calculated beforehand in the DFT code, with the same PAW files. A threshold shift is the vacuum step of a blank, which is the same stack with a layer of HfO₂, less this stack's. Each film's order is measured by the strongest Bragg peak of its outermost 12 cations, which is 1 in a perfect crystal. With only that many atoms, even a glass has a sizeable peak by chance. They are mostly atoms that are held during the melt, so either film can be less ordered nearer the layer. A cell counts only if a chain of bonds to oxygen joins the silica to the hafnia. By our own rule, a bond is within 1.25 times the sum of two covalent radii, or 3.1 Å for Ag, Cd, Hg, Tl, Pb, Bi and Po. This test wasn't applied to the blank's cells, or to those of the check against measurements. The blank's layer has as many cations as this one. What HSE06 adds to the blank is taken from a blank with eight.", "check_against_measurements": "At this dose the method failed its check. With La, Al and Y, mean shifts from the blank were 0.37 V off, where predicting no shift gives 0.29, though the three came out in the measured order. From the stack with no layer, which wasn't the check's zero, they were 0.20 V off. The measured values were interpolated or scaled from other doses, and the other elements and quantities are unchecked at this one. No measured shift was compared for V.", "limits": "There is no silicon channel, gate metal or fixed charge, and the layer was put at the interface by hand. The potentials have no explicit long-range electrostatics. PET-MAD's energies favour large dipoles more than r²SCAN's do, so it probably exaggerates differences between layers. The slab's free faces can set its gap. The melt's height is fixed by an assumed volume for each oxide, which the added thickness mostly repeats.", "zero_of_the_shifts": "The blank only adds HfO₂ to HfO₂, which should shift nothing, yet its vacuum step lies 0.41 ± 0.05 V from that of the stack with no layer, for an unknown cause. So the zero of these shifts is unsure by about that much, and those from the blank were mostly more negative than the measured ones.", "threshold_shift_of_all_cells_V": {"mean": -0.652, "standard_error": 0.079, "cells": 111, "mean_from_the_stack_with_no_layer": -0.259}, "r2SCAN": {"vacuum_step_hafnia_less_silica_eV": -0.697, "slab_gap_eV": 1.266, "highest_filled_state_shares": {"O": 0.95, "Si": 0.0, "Hf": 0.05, "V": 0.0}, "lowest_empty_state_shares": {"O": 0.25, "Si": 0.0, "Hf": 0.0, "V": 0.74}, "threshold_shift_V": -1.553, "largest_force_left_eV_per_angstrom": 1.24, "dopants": {"V": {"effective_coordination_number": 3.84, "oxygen_bond_angstrom": 1.72, "share_of_its_oxygens_on_Si": 0.15, "share_of_its_oxygens_on_Hf": 0.61}}, "strongest_Bragg_peak_of_the_outermost": {"Hf": 1.0, "Si": 0.53}, "fewest_bonds_to_cut_to_part_the_films": 6, "Si_O_Si_bridges": 44, "oxygens_on_one_Si": 8, "O_O_bonds": 0}, "structure_from_the_learned_potentials": {"cell_angstrom": [10.5, 10.5, 32.0], "elements": "O O O O O Si Si Si Si O Si Si O O O O O O O O Si Si O O Si Si O O O O Si O O Si Si O O Si O O Si Si Si Si O Si O O O O O O Si Si O O O Si O O O O O Si O O O O O Si O O Hf O Hf Hf Hf Hf O O O O O O O O O O O Hf O O O O O O O O O O O O O O Hf Hf Hf O O O O O Hf Hf Hf O O O O O Hf Hf Hf Hf Hf Hf O Hf O Hf Hf O O O O O Hf Hf O O Hf O O O O O O V V O V V V O O O O O O O O O O O O O V O O V O V V O O O O V V O O O V O O O", "tags": "011010011110010011100101011000111100001111111011100001110000000000111001221111211121211221222121121212211212212121211212122122221122111121222112111111111111111111111111111111111111111111", "positions_angstrom": [[1.5, 6.109, 8.828], [8.552, 0.73, 17.015], [9.101, 8.98, 12.031], [9.453, 1.032, 5.501], [5.717, 6.973, 15.204], [4.208, 8.184, 6.506], [9.647, 2.476, 6.296], [9.872, 4.989, 10.73], [9.587, 10.415, 11.444], [3.378, 9.712, 10.719], [7.129, 3.948, 9.726], [3.072, 6.487, 8.695], [7.533, 4.379, 8.197], [0.508, 3.964, 10.113], [8.498, 3.562, 5.882], [2.8, 2.696, 7.82], [2.173, 1.803, 10.071], [9.146, 9.445, 14.991], [6.812, 4.602, 14.198], [9.347, 2.106, 7.859], [7.524, 4.675, 6.611], [0.07, 3.9, 13.231], [7.769, 8.031, 7.94], [3.13, 4.056, 11.026], [6.704, 9.218, 7.97], [0.361, 7.201, 9.145], [6.225, 3.003, 19.447], [3.265, 4.152, 5.736], [8.193, 6.123, 6.226], [9.105, 8.671, 5.7], [1.746, 3.178, 10.877], [7.123, 2.322, 9.99], [9.339, 0.246, 9.905], [7.018, 1.531, 11.429], [9.963, 10.041, 6.012], [0.976, 9.902, 5.493], [5.645, 8.907, 6.785], [2.952, 1.328, 8.685], [5.812, 0.435, 11.256], [1.092, 2.918, 12.372], [1.664, 7.952, 14.032], [1.856, 9.242, 11.182], [7.534, 3.171, 13.826], [4.356, 5.146, 10.981], [9.82, 6.48, 10.125], [2.338, 2.895, 6.264], [1.685, 9.239, 15.067], [3.761, 6.452, 10.188], [4.795, 5.618, 12.506], [3.351, 7.867, 7.859], [0.69, 3.065, 6.131], [9.98, 10.101, 7.635], [4.397, 5.188, 6.374], [4.855, 10.214, 10.132], [5.808, 9.133, 9.368], [2.121, 8.351, 12.524], [5.934, 4.643, 6.171], [2.359, 10.478, 6.108], [3.961, 5.355, 7.942], [3.424, 9.337, 5.686], [2.252, 0.192, 7.74], [2.692, 1.472, 5.513], [4.458, 0.77, 8.948], [8.807, 7.499, 6.833], [10.143, 7.243, 7.696], [4.354, 6.725, 5.759], [1.113, 8.432, 9.938], [8.359, 4.448, 10.644], [6.667, 2.647, 12.548], [9.003, 0.622, 8.416], [7.481, 0.161, 7.986], [0.729, 10.386, 11.626], [3.92, 4.88, 26.078], [5.07, 3.129, 26.503], [8.153, 8.13, 22.35], [9.747, 10.034, 20.431], [7.592, 7.753, 19.012], [7.308, 1.27, 18.891], [10.319, 3.139, 26.507], [5.77, 0.353, 20.112], [8.167, 4.806, 20.288], [1.031, 2.734, 18.033], [2.627, 3.137, 26.454], [8.097, 9.735, 18.866], [5.39, 4.881, 24.689], [2.296, 1.957, 20.304], [6.626, 6.638, 22.841], [5.389, 8.382, 24.687], [10.316, 10.138, 26.502], [0.696, 7.301, 18.863], [7.874, 10.136, 26.452], [7.916, 8.386, 24.495], [5.39, 1.384, 24.684], [8.838, 2.63, 18.684], [2.625, 10.134, 26.45], [1.624, 10.129, 22.85], [1.501, 3.31, 22.806], [2.669, 1.389, 24.494], [6.618, 8.055, 20.89], [2.667, 8.388, 24.49], [0.152, 1.354, 21.458], [5.067, 10.133, 26.499], [5.064, 6.631, 26.502], [9.199, 6.268, 22.406], [2.025, 5.13, 15.8], [1.255, 10.139, 24.976], [2.276, 1.515, 22.36], [7.918, 4.885, 24.497], [10.315, 6.635, 26.503], [4.174, 8.967, 15.949], [7.873, 6.639, 26.453], [9.4, 3.58, 22.442], [6.508, 3.133, 24.977], [8.663, 1.675, 22.543], [1.258, 3.139, 24.979], [6.477, 10.12, 22.786], [6.522, 9.83, 15.502], [7.919, 1.388, 24.496], [7.476, 4.81, 17.863], [7.877, 3.136, 26.454], [0.417, 5.074, 21.992], [3.917, 8.382, 26.075], [9.168, 8.386, 26.08], [7.698, 4.751, 22.381], [6.504, 6.633, 24.978], [9.171, 4.885, 26.081], [2.623, 6.638, 26.446], [3.923, 1.382, 26.078], [8.216, 1.074, 20.735], [9.601, 4.523, 18.381], [6.506, 10.134, 24.977], [0.139, 8.388, 24.69], [4.27, 1.447, 22.138], [6.995, 2.921, 22.843], [1.369, 6.684, 22.864], [4.667, 1.336, 15.022], [9.171, 1.388, 26.082], [2.249, 8.35, 22.05], [0.141, 1.392, 24.691], [2.668, 4.883, 24.492], [1.253, 6.637, 24.974], [3.948, 9.392, 21.589], [0.987, 5.637, 17.479], [0.139, 4.887, 24.688], [8.44, 0.937, 12.036], [5.718, 8.356, 17.903], [9.066, 8.125, 20.486], [9.124, 8.273, 13.661], [6.068, 1.092, 15.724], [7.942, 7.238, 13.768], [2.646, 2.266, 17.323], [8.893, 9.459, 16.751], [6.714, 4.591, 19.337], [3.911, 6.882, 21.521], [9.172, 9.905, 22.418], [3.733, 3.002, 18.194], [9.672, 3.565, 16.538], [9.124, 3.25, 13.568], [0.193, 3.829, 20.147], [7.834, 8.062, 16.844], [5.887, 1.272, 17.391], [10.26, 8.919, 17.504], [1.088, 8.843, 20.433], [1.051, 6.132, 20.361], [2.547, 3.152, 15.908], [0.337, 1.242, 15.89], [5.502, 6.572, 21.235], [9.286, 6.57, 18.552], [2.759, 0.414, 17.244], [2.629, 9.351, 16.556], [2.268, 8.187, 17.72], [5.186, 0.071, 21.645], [5.857, 8.407, 16.259], [0.766, 4.514, 14.524], [5.918, 6.288, 19.395], [2.493, 6.788, 14.758], [5.7, 4.564, 10.23], [9.998, 1.957, 17.043], [0.686, 2.141, 19.902], [7.303, 2.17, 15.064], [10.257, 5.17, 12.277], [4.202, 4.834, 15.094], [5.355, 5.555, 14.206], [0.092, 0.728, 18.966], [5.794, 4.877, 21.356], [0.124, 7.427, 13.925]]}, "structure_after_r2SCAN": {"cell_angstrom": [10.5, 10.5, 32.0], "elements": "O O O O O Si Si Si Si O Si Si O O O O O O O O Si Si O O Si Si O O O O Si O O Si Si O O Si O O Si Si Si Si O Si O O O O O O Si Si O O O Si O O O O O Si O O O O O Si O O Hf O Hf Hf Hf Hf O O O O O O O O O O O Hf O O O O O O O O O O O O O O Hf Hf Hf O O O O O Hf Hf Hf O O O O O Hf Hf Hf Hf Hf Hf O Hf O Hf Hf O O O O O Hf Hf O O Hf O O O O O O V V O V V V O O O O O O O O O O O O O V O O V O V V O O O O V V O O O V O O O", "tags": "011010011110010011100101011000111100001111111011100001110000000000111001221111211121211221222121121212211212212121211212122122221122111121222112111111111111111111111111111111111111111111", "positions_angstrom": [[1.5, 6.109, 8.828], [8.782, 0.306, 16.829], [9.093, 8.839, 11.807], [9.453, 1.032, 5.501], [5.844, 6.677, 15.05], [4.208, 8.184, 6.506], [9.647, 2.476, 6.296], [9.823, 4.899, 10.697], [9.596, 10.323, 11.399], [3.347, 9.673, 10.655], [7.095, 3.87, 9.691], [3.072, 6.487, 8.695], [7.533, 4.379, 8.197], [0.479, 3.901, 10.078], [8.498, 3.562, 5.882], [2.8, 2.696, 7.82], [2.153, 1.752, 10.059], [9.15, 9.136, 14.742], [6.9, 4.389, 14.184], [9.347, 2.106, 7.859], [7.524, 4.675, 6.611], [0.004, 3.75, 13.206], [7.769, 8.031, 7.94], [3.084, 4.004, 10.993], [6.704, 9.218, 7.97], [0.337, 7.163, 9.148], [6.578, 2.376, 19.304], [3.265, 4.152, 5.736], [8.193, 6.123, 6.226], [9.105, 8.671, 5.7], [1.707, 3.118, 10.856], [7.109, 2.239, 9.953], [9.444, 0.329, 9.893], [6.995, 1.422, 11.381], [9.963, 10.041, 6.012], [0.976, 9.902, 5.493], [5.645, 8.907, 6.785], [2.952, 1.328, 8.685], [5.762, 0.364, 11.244], [1.069, 2.829, 12.34], [1.716, 7.654, 13.838], [1.847, 9.168, 11.143], [7.532, 2.927, 13.818], [4.333, 5.057, 10.927], [9.815, 6.405, 10.123], [2.338, 2.895, 6.264], [1.78, 8.896, 14.914], [3.766, 6.407, 10.188], [4.838, 5.44, 12.456], [3.351, 7.867, 7.859], [0.69, 3.065, 6.131], [9.98, 10.101, 7.635], [4.397, 5.188, 6.374], [4.822, 10.169, 10.101], [5.797, 9.107, 9.348], [2.193, 8.166, 12.37], [5.934, 4.643, 6.171], [2.359, 10.478, 6.108], [3.961, 5.355, 7.942], [3.424, 9.337, 5.686], [2.252, 0.192, 7.74], [2.692, 1.472, 5.513], [4.458, 0.77, 8.948], [8.807, 7.499, 6.833], [10.143, 7.243, 7.696], [4.354, 6.725, 5.759], [1.064, 8.423, 9.894], [8.305, 4.377, 10.614], [6.644, 2.51, 12.521], [9.003, 0.622, 8.416], [7.481, 0.161, 7.986], [0.728, 10.282, 11.665], [4.312, 4.136, 25.774], [5.462, 2.385, 26.199], [8.636, 7.357, 22.064], [10.139, 9.412, 20.172], [7.875, 7.189, 18.69], [7.74, 0.735, 18.73], [10.712, 2.395, 26.203], [6.2, -0.261, 19.871], [8.571, 4.184, 20.004], [1.456, 2.034, 17.723], [3.02, 2.393, 26.15], [8.419, 9.171, 18.593], [5.783, 4.137, 24.385], [2.814, 1.105, 19.964], [7.04, 5.94, 22.54], [5.782, 7.638, 24.383], [10.709, 9.394, 26.198], [0.778, 6.788, 18.647], [8.267, 9.392, 26.149], [8.309, 7.642, 24.191], [5.783, 0.64, 24.38], [9.293, 2.055, 18.565], [3.017, 9.39, 26.146], [1.966, 9.405, 22.584], [1.908, 2.523, 22.513], [3.061, 0.645, 24.191], [7.065, 7.379, 20.638], [3.06, 7.644, 24.186], [0.62, 0.605, 21.13], [5.459, 9.389, 26.196], [5.457, 5.887, 26.198], [9.593, 5.556, 22.159], [2.151, 4.802, 15.593], [1.648, 9.395, 24.673], [2.723, 0.762, 22.059], [8.31, 4.141, 24.194], [10.708, 5.891, 26.199], [4.274, 8.524, 15.825], [8.266, 5.895, 26.149], [9.8, 2.883, 22.152], [6.901, 2.389, 24.673], [9.133, 0.969, 22.308], [1.651, 2.395, 24.675], [6.816, 9.482, 22.505], [6.533, 9.566, 15.367], [8.312, 0.644, 24.192], [7.753, 4.002, 17.552], [8.269, 2.392, 26.15], [0.8, 4.295, 21.737], [4.31, 7.638, 25.772], [9.56, 7.642, 25.777], [8.066, 4.032, 22.091], [6.897, 5.888, 24.674], [9.563, 4.141, 25.778], [3.016, 5.894, 26.142], [4.315, 0.638, 25.774], [8.632, 0.413, 20.513], [10.057, 3.99, 18.375], [6.898, 9.39, 24.673], [0.532, 7.644, 24.387], [4.722, 0.898, 21.884], [7.422, 2.194, 22.529], [1.794, 5.926, 22.495], [4.48, 1.01, 15.384], [9.564, 0.644, 25.778], [2.664, 7.671, 21.819], [0.533, 0.647, 24.387], [3.061, 4.139, 24.189], [1.646, 5.893, 24.67], [4.258, 8.865, 21.318], [1.273, 5.119, 17.352], [0.532, 4.143, 24.385], [8.382, 0.772, 11.992], [5.865, 7.891, 17.776], [9.496, 7.459, 20.07], [9.144, 8.012, 13.387], [6.072, 0.736, 15.738], [7.969, 6.96, 13.445], [3.032, 1.803, 16.644], [9.052, 9.034, 16.525], [7.093, 3.944, 19.034], [4.333, 6.296, 21.206], [9.55, 9.182, 22.138], [4.08, 2.625, 17.464], [10.02, 3.082, 16.436], [9.114, 2.973, 13.552], [0.785, 3.016, 19.958], [7.924, 7.682, 16.554], [6.127, 0.746, 17.368], [10.411, 8.348, 17.147], [1.47, 8.094, 20.215], [0.795, 5.346, 19.953], [2.445, 2.79, 15.387], [0.481, 0.754, 15.545], [5.916, 5.923, 20.926], [9.407, 5.962, 18.109], [2.841, -0.102, 17.088], [2.69, 8.885, 16.421], [2.358, 7.667, 17.538], [5.564, -0.517, 21.387], [5.936, 8.075, 16.145], [0.628, 4.431, 14.492], [6.33, 5.661, 19.085], [2.55, 6.45, 14.492], [5.642, 4.442, 10.155], [10.333, 1.47, 16.827], [1.235, 1.38, 19.532], [7.191, 1.893, 15.009], [10.13, 5.001, 12.259], [4.303, 4.527, 15.032], [5.422, 5.285, 14.124], [0.447, 0.016, 18.661], [6.154, 4.236, 21.086], [0.163, 7.207, 13.654]]}, "notes_on_the_results": {"note": "This is one small cell. Its step scatters from cell to cell by 0.6 to 1.2 V, depending on the layer, so only the mean of many is a prediction. A state's shares are as the DFT code divides it among the atoms, and another division would give other shares. In 27 of the 111 cells in the mean, cutting 3 bonds or fewer would part the two films. The other 84 have a mean shift of −0.61 ± 0.08 V."}, "run_times": ["melt and quench of 2 cells with the learned potential PET-MAD, 64 runs (186 atoms): 2,496 to 8,073 s each on 4 vCPUs (AMD EPYC, Intel Xeon).", "r²SCAN relaxation, 127 runs (186 atoms): 136 to 1,476 s each on 16 vCPUs (AMD EPYC, Intel Xeon).", "HSE06 single point, 4 runs (186 atoms): 783 to 1,793 s each on 16 vCPUs (AMD EPYC, Intel Xeon)."]}